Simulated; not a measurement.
{"formula": "PbC10N2H8Br2", "space_group": "C2/m", "property": "effective masses", "method": {"name": "r²SCAN+rVV10 without spin–orbit coupling or phonons, as the bare bands' conductivity masses, averaged over each edge's carriers at 300 K", "program": "The DFT code and BoltzTraP2 26.3.1"}, "notes": ["The layers lie in the bc plane.", "A carrier's mass is the harmonic mean over directions.", "The distance to the next band is the least at one k-point, among the states within 0.1 eV of the edge.", "Spin–orbit coupling on its heavy atoms can change the masses markedly.", "Coordinates of k are in the reciprocal axes of the conventional cell.", "The remaining notes are on the crystal's structure and ground state.", "Without spin–orbit coupling, the gap in r²SCAN+rVV10 of a halide of Tl or Pb is typically about 10% too narrow."], "caution": "Some of these results are doubtful; see the notes after them.", "values": {"electron_mass_mₑ": 3.5, "electron_masses_by_direction_mₑ": {"along b": 2.2, "at 2° from the normal to the bc plane": 3.4, "at 2° from c": 8.1}, "electron_mass_within_layers_mₑ": 3.5, "electron_density_of_states_mass_mₑ": 3.5, "effective_density_of_conduction_states_at_300_K_per_cm3": 1.6e+20, "conduction_bottom_at": "zone-boundary point k = (1, 0, −0.5)", "distance_to_the_next_conduction_band_eV": 1.18, "hole_mass_mₑ": 2.7, "hole_masses_by_direction_mₑ": {"at 15° from c": 1.3, "along b": 5.3, "at 15° from the normal to the bc plane": 7.4}, "hole_mass_within_layers_mₑ": 2.2, "hole_density_of_states_mass_mₑ": 4.9, "effective_density_of_valence_states_at_300_K_per_cm3": 2.7e+20, "valence_top_at": "near k = (0.76, 0, −0.15)", "distance_to_the_next_valence_band_eV": 0.92}, "structure": {"cell": {"a": 12.064, "b": 12.419, "c": 4.135, "beta": 97.69}, "sites": [["N", "4g", 0, 0.2146, 0], ["H", "8j", 0.1475, 0.2228, 0.8], ["H", "8j", 0.1551, 0.4202, 0.7921], ["Pb", "2a", 0, 0, 0], ["C", "4g", 0, 0.4405, 0], ["C", "8j", 0.0823, 0.2701, 0.8902], ["C", "8j", 0.0856, 0.3815, 0.8858], ["Br", "4i", 0.1825, 0, 0.5722]], "relaxed_in": "r²SCAN+rVV10", "starting_structure": "a measured one from the Crystallography Open Database"}, "ground_state": {"method": "r²SCAN+rVV10", "program": "dft", "energy_above_hull_meV_per_atom": 192, "magnetic_order": "none"}, "notes_on_the_results": {"on_the_method": {"known_error": "We have no test on bands as narrow as its electrons', whose masses depend strongly on the functional, and whose real carriers often hop as small polarons, while in our tests the holes' masses of nine semiconductors were 13% off HSE06's."}}, "run_times": {"this_property": ["r²SCAN+rVV10 single point with band energies, 5 runs (23 atoms, 40 k-points): from 6 s (bands at 54 k-points) to 21 s (bands at 320 k-points) on 16 vCPUs (AMD EPYC), summing to 76 s.", "BoltzTraP2, band interpolation and Boltzmann transport (23 atoms, 2 bands, 565 irreducible k-points): 4 s on 4 vCPUs (Intel Xeon).", "Together these used 21 vCPU-minutes."]}}